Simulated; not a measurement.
{"formula": "Li2ThSnS4", "space_group": "P2/m", "property": "refractive index and optical absorption", "method": {"name": "r²SCAN by independent particles, moved to HSE06's gap, without excitons, local fields, phonons or spin–orbit coupling", "program": "dft", "known_error": "In our tests on 54 crystals with direct gaps over 1.2 eV, it missed the refractive index measured below the gap by 3% on average, while Abbe numbers were about a quarter too high, and absorption near the edge was often only half the measured."}, "notes": ["The onsets share the error of HSE06's gap. In our tests on 150 semiconductors to which it gave 1 to 4 eV, HSE06 missed the measured gap by 0.3 eV on average, and was up to about 1 eV too narrow in ionic ones.", "Coordinates of k are in the reciprocal axes of the conventional cell.", "The remaining notes are on the crystal's structure and ground state.", "The gap in r²SCAN is typically 20 to 30% too narrow, by our tests."], "caution": "Some of these results are doubtful; see the notes after them.", "values": {"refractive_index_at_long_wavelengths": 2.66, "electronic_permittivity": 7.1, "refractive_index_at_589_nm": 2.93, "refractive_index_at_589_nm_by_polarisation": {"nearly perpendicular to the bc plane": 2.72, "along b": 2.97, "at 4° from c": 3.1}, "birefringence_at_long_wavelengths": 0.274, "birefringence_at_589_nm": 0.385, "abbe_number": null, "onset_of_direct_absorption_at_1_per_μm_eV": 2.6, "onset_above_band_gap_eV": 1.05, "onset_of_direct_absorption_at_10_per_μm_eV": 2.86, "direct_absorption_at_589_nm_per_μm": 0.22, "efficiency_of_an_ideal_solar_cell_0.5_μm_thick_by_direct_absorption_percent": 8.7}, "structure": {"cell": {"a": 6.554, "b": 4.078, "c": 7.116, "beta": 110.33}, "sites": [["Li", "1a", 0, 0, 0], ["Li", "1f", 0, 0.5, 0.5], ["Th", "1e", 0.5, 0.5, 0], ["Sn", "1g", 0.5, 0, 0.5], ["S", "2m", 0.2454, 0, 0.7572], ["S", "2n", 0.2454, 0.5, 0.2357]], "relaxed_in": "r²SCAN", "starting_structure": "a calculated one from the Alexandria database"}, "ground_state": {"method": "r²SCAN", "program": "dft", "energy_above_hull_meV_per_atom": 83, "magnetic_order": "none"}, "notes_on_the_results": {"notes": ["Every transition is moved up by 0.32 eV, which makes the least direct gap 1.74 eV, as in HSE06. The band gap in HSE06 is 1.55 eV, and without phonons nothing is absorbed between the two.", "The transition across r²SCAN's least direct gap, at the zone-boundary point k = (0.5, 0, −0.5), is weak: its Kane energy 2|p|²/m is 0.01 eV, as a mean over polarisations. The first transition at that point whose mean Kane energy is 1 eV or more lies 1.44 eV higher.", "Direct absorption that is under 1 per μm, but can still matter in a thick piece, begins at the least direct gap of 1.74 eV.", "The polarisations' onsets lie close together: their spread, from where one reaches 1 per μm to where all do, is 0.05 eV.", "Up to 9 eV, the mean ε₂, smoothed by 0.1 eV, has peaks of 12 at 4.5 eV and 7.3 at 7.4 eV.", "Light of 589 nm lies above the direct gap, so the index there is the real part of a complex one, which we haven't tested and which can change fast with the wavelength. The mean index rises by 0.3193 from 656 to 486 nm, for an Abbe number of 6.1, which doesn't count, since the crystal absorbs at or near those wavelengths.", "Sunlight (AM1.5G) offers 27.2 mA/cm² above the band gap of 1.55 eV, of which a film 500 nm thick on a mirror, with no reflection at its front, absorbs 7.8 by direct transitions. With only the radiative loss of a perfect absorber with that gap, a film's efficiency would be 8.7%."]}, "run_times": {"this_property": ["HSE06 single point with band energies (8 atoms, 96 k-points, bands at 3 k-points): 17 s on 16 vCPUs (Intel Xeon).", "r²SCAN single point with independent-particle optics (8 atoms, 96 k-points, 24-point k-mesh for the optics, 74 bands, k·p interpolation between the k-points): 53 s on 4 vCPUs (Intel Xeon).", "r²SCAN single point with independent-particle optics (8 atoms, 96 k-points, 1 k-point for the optics, 25 empty bands): 18 s on 4 vCPUs (Intel Xeon).", "Together these used 9.3 vCPU-minutes."]}}